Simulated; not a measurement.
{"formula": "TiTaRhIr", "space_group": "I-4m2", "property": "plasma frequency and Fermi velocity", "method": {"name": "r²SCAN", "program": "The DFT code and BoltzTraP2 26.3.1", "known_error": "In our tests on 28 metals, its plasma frequencies missed the measured ones by 13% in the median and were mostly too high, most of all in the magnets Fe and FeSn, at 1.7 and 2.6 times the measured."}, "notes": ["BoltzTraP2 interpolated the bands from 2601 irreducible k-points. The sums over the Fermi surface are at 300 K, without spin–orbit coupling. The plasma frequency is Drude's, unscreened. All electrons are taken to have one mean free path λ, which isn't calculated. Correlations that make electrons heavier are left out.", "These are the figures of the magnetic order that is given, and can change much with that order."], "caution": "The crystal's structure or ground state is in some doubt; see the notes after the results.", "structure": {"cell": {"a": 4.1, "c": 7.295}, "sites": [["Ti", "2a", 0, 0, 0], ["Ta", "2b", 0, 0, 0.5], ["Rh", "2c", 0, 0.5, 0.25], ["Ir", "2d", 0, 0.5, 0.75]], "relaxed_in": "r²SCAN", "starting_structure": "a calculated one from the Alexandria database"}, "values": {"plasma_frequency_eV": 5.39, "rms_fermi_velocity_1e5_m_per_s": 4.52, "resistivity_times_mean_free_path_1e-16_ohm_m2": 8.19, "lowest_plasma_frequency_eV": 4.99, "highest_plasma_frequency_eV": 5.58, "resistivity_times_mean_free_path_along_best_axis_1e-16_ohm_m2": 7.63, "resistivity_times_mean_free_path_along_worst_axis_1e-16_ohm_m2": 9.57}, "ground_state": {"method": "r²SCAN", "program": "dft", "energy_above_hull_meV_per_atom": 69, "magnetic_order": "antiferromagnetic", "kind_of_order_is_decided_in_this_method": false}, "notes_on_the_results": {"notes": ["The plasma frequency is 5.58 eV in the ab plane and 4.99 along c, with a root mean square of 5.39. On their own k-mesh, these sums have 0.83 states per eV and atom at the Fermi level.", "The resistivity times λ is 7.63 × 10⁻¹⁶ Ω m² in the ab plane and 9.57 along c, with a harmonic mean of 8.19.", "The remaining notes are on the crystal's structure and ground state.", "The magnetic order is undecided, since the lowest states are too close to rank with confidence. DFT often gives a metal weak moments that the real one lacks, so this one's may not be real."]}, "run_times": {"this_property": ["r²SCAN single point with band energies, 14 runs (8 atoms, 1,728 k-points, spin-polarised): from 21 s (bands at 168 k-points) to 61 s (bands at 520 k-points) on 16 vCPUs (AMD EPYC), summing to 10 min.", "BoltzTraP2, band interpolation and Boltzmann transport, 5 runs (8 atoms, 20 bands): from 8 s (72 irreducible k-points) to 63 s (2,601 irreducible k-points) on 4 vCPUs (Intel Xeon), summing to 1.9 min.", "Together these used 2.9 vCPU-hours."]}}